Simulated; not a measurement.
{"formula": "CaGa2O(BO3)2", "space_group": "R32", "property": "Raman spectrum", "method": {"name": "harmonic modes at Γ, from force constants, Born charges and Raman tensors by perturbation theory in r²SCAN, with Placzek's formula for a powder's areas at 532 nm and 300 K, off resonance", "program": "The DFT code, with our own scripts for the modes, their symmetries and their areas", "known_error": "In our tests on 40 insulators, half of 110 measured Raman lines were met within 1.4%, and nine in ten within 7%; none of those crystals had an imaginary mode at Γ."}, "notes": ["Strongest means of largest area. Widths aren't calculated, and a narrow line may stand taller.", "A mode whose frequency is imaginary or zero has no Raman strength.", "Only a few kinds of bond are examined in naming a mode's motion, so it may also stretch others.", "A negative frequency is an imaginary one.", "Stability away from Γ wasn't calculated.", "The remaining notes are on the crystal's structure and ground state.", "The gap in r²SCAN is typically 20 to 30% too narrow, by our tests."], "caution": "Some of these results are doubtful; see the notes after them.", "values": {"lines_allowed_by_symmetry": 16, "strongest_line_cm-1": null, "strongest_line_percent_of_area": null, "strongest_line_efficiency_1e-9_per_cm_per_sr": null, "total_efficiency_1e-9_per_cm_per_sr": null, "lines": [{"frequency_cm-1": -57, "symmetry": "E", "area_percent_of_strongest": null, "kinetic_energy_and_motion": "O 89%"}, {"frequency_cm-1": 84, "symmetry": "E", "area_percent_of_strongest": null, "kinetic_energy_and_motion": "O 56%, Ga 38%"}, {"frequency_cm-1": 182, "symmetry": "E", "area_percent_of_strongest": null, "kinetic_energy_and_motion": "O 41%, Ca 38%, Ga 21%"}, {"frequency_cm-1": 208, "symmetry": "E", "area_percent_of_strongest": null, "kinetic_energy_and_motion": "O 77%"}, {"frequency_cm-1": 231, "symmetry": "A1", "area_percent_of_strongest": null, "kinetic_energy_and_motion": "O 81%; shifts BO₃ groups"}, {"frequency_cm-1": 252, "symmetry": "E", "area_percent_of_strongest": null, "kinetic_energy_and_motion": "O 41%, Ca 31%, Ga 28%"}, {"frequency_cm-1": 342, "symmetry": "A1", "area_percent_of_strongest": null, "kinetic_energy_and_motion": "Ga 67%, O 32%"}, {"frequency_cm-1": 394, "symmetry": "E", "area_percent_of_strongest": null, "kinetic_energy_and_motion": "O 63%, Ga 27%"}, {"frequency_cm-1": 407, "symmetry": "E", "area_percent_of_strongest": null, "kinetic_energy_and_motion": "O 67%, Ga 20%"}, {"frequency_cm-1": 486, "symmetry": "A1", "area_percent_of_strongest": null, "kinetic_energy_and_motion": "O 53%, Ga 26%, B 21%"}, {"frequency_cm-1": 692, "symmetry": "E", "area_percent_of_strongest": null, "kinetic_energy_and_motion": "O 89%; bends BO₃ groups"}, {"frequency_cm-1": 692, "symmetry": "E", "area_percent_of_strongest": null, "kinetic_energy_and_motion": "O 89%; bends BO₃ groups"}, {"frequency_cm-1": 752, "symmetry": "A1", "area_percent_of_strongest": null, "kinetic_energy_and_motion": "B 64%, O 34%; bends BO₃ groups"}, {"frequency_cm-1": 989, "symmetry": "A1", "area_percent_of_strongest": null, "kinetic_energy_and_motion": "O 99%; stretches B–O symmetrically"}, {"frequency_cm-1": 1258, "symmetry": "E", "area_percent_of_strongest": null, "kinetic_energy_and_motion": "B 73%, O 27%; stretches B–O antisymmetrically"}, {"frequency_cm-1": 1270, "symmetry": "E", "area_percent_of_strongest": null, "kinetic_energy_and_motion": "B 74%, O 26%; stretches B–O antisymmetrically"}], "optical_modes_by_where_symmetry_allows_them": {"Raman": "5A1", "infrared": "6A2", "Raman and infrared": "11E"}, "mean_electronic_permittivity": 2.58}, "structure": {"cell": {"a": 4.85, "c": 24.282}, "sites": [["Ca", "3a", 0, 0, 0], ["Ga", "6c", 0, 0, 0.4282], ["B", "6c", 0, 0, 0.2688], ["O", "3b", 0, 0, 0.5], ["O", "18f", 0.0198, 0.2923, 0.2708]], "relaxed_in": "r²SCAN", "starting_structure": "a calculated one, made by putting other elements into a structure from the Materials Project or the Crystallography Open Database and relaxing it with the learned potential PET-OMat"}, "ground_state": {"method": "r²SCAN", "program": "dft", "energy_above_hull_meV_per_atom": 47, "magnetic_order": "none"}, "notes_on_the_results": {"notes": ["By the unsettled areas, the line of largest area above 50 cm⁻¹, at 84 cm⁻¹ and of symmetry E, has an efficiency of 32.3 × 10⁻⁹ per cm and steradian, and 32% of the area of all the transverse lines above 50 cm⁻¹. Together, they have 101 × 10⁻⁹ per cm and steradian.", "The line at 342 cm⁻¹ is 94% as strong as the strongest, so a small error could make them change places.", "No strongest line or area counts as a value, since the structure is unstable as calculated.", "For the three strongest lines by the unsettled areas, the sites with at least 15% of the kinetic energy are: Ga (38%), O2 (29%) and O1 (26%) in the E line at 84 cm⁻¹; Ga (67%) and O2 (32%) in the A1 line at 342 cm⁻¹; O2 (53%), Ga (26%) and B (21%) in the A1 line at 486 cm⁻¹. An element's sites are numbered in the structure's order.", "An imaginary frequency means that in r²SCAN the crystal would distort along that vibration. Moving the atoms along the vibration at 57i cm⁻¹ would lower the space group to C2, or further, depending on how its components are combined.", "Polar modes are given at their transverse frequencies, with only the Raman area that is scattered within about 15 cm⁻¹ of those. Their longitudinal and oblique waves scatter at other frequencies, up to 1386 cm⁻¹, and are left out of the lines, the total and the shares."]}, "run_times": {"this_property": ["r²SCAN DFPT Γ-point phonons, permittivity and Born charges with their ground state (12 atoms, 64 k-points, further k-points of its own for the field's response): 30 s on 16 vCPUs (Intel Xeon).", "r²SCAN DFPT Raman tensors and χ⁽²⁾ with their ground state (12 atoms, 4×4×4 k-mesh, further k-points of its own for the field's response): 49 s on 16 vCPUs (Intel Xeon).", "Together these used 21 vCPU-minutes."]}}